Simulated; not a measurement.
{"formula": "CdGa2S4", "space_group": "I-4", "property": "relaxed structure and ground state", "method": {"name": "rVV10", "program": "VASP 6.6.1", "in_general": "The crystal is relaxed with density functional theory in VASP, a plane-wave PAW code, using rVV10, a nonlocal van der Waals functional, with spin. DFT starts from a learned potential's guess (PET-MAD or PET-OMat) where that lies near the starting structure, and from the starting structure too where the guess goes far. A few collinear magnetic orders are tried wherever a moment survives, and the relaxation keeps the starting symmetry unless such an order lowers it. All this is at 0 K, for perfectly ordered crystals, without zero-point energy, spin–orbit coupling or a Hubbard U. VASP gives the energies, forces and stresses, and our own optimiser moves the atoms and the cell, with the stress corrected for the finite cutoff."}, "values": {"volume_Å3_per_atom": 23.2, "density_g_per_cm3": 3.89, "formation_energy_eV_per_atom": -0.718, "band_gap_eV": 1.87, "least_direct_gap_eV": 1.87, "magnetic_order": "none"}, "structure": {"cell": {"a": 5.602, "c": 10.35}, "sites": [["Cd", "2a", 0, 0, 0], ["Ga", "2b", 0, 0, 0.5], ["Ga", "2c", 0, 0.5, 0.25], ["S", "8g", 0.227, 0.2351, 0.6384]], "relaxed_in": "rVV10", "starting_structure": "a measured one from the Crystallography Open Database", "before_relaxation": {"space_group": "I-4", "cell": {"a": 5.576, "c": 10.074}, "sites": [["Cd", "2a", 0, 0, 0], ["Ga", "2b", 0, 0, 0.5], ["Ga", "2c", 0, 0.5, 0.25], ["S", "8g", 0.23, 0.24, 0.64]]}}, "measured": ["Measured at an unlisted temperature: a = 5.576 Å and c = 10.074 Å (Hahn et al., Zeitschrift für anorganische und allgemeine Chemie 279, 241, 1955; COD 1537372). The relaxed volume is 3.7% larger. In the measured cell, the relaxed fractional coordinates put every atom within 0.04 Å of its measured place."], "notes_on_the_results": {"notes": ["Relaxed CdGa₂S₄: space group I-4, 7 atoms in the primitive cell, 23.20 Å³ per atom, 3.89 g/cm³", "Neighbours: Cd has 4 S at 2.57 Å [CdS₄ tetrahedron]. Ga1 has 4 S at 2.32 Å [GaS₄ tetrahedron, angles 104 to 112°]. Ga2 has 4 S at 2.33 Å [GaS₄ tetrahedron, angles 104 to 120°]. S has 2 Ga at 2.32 and 2.33 Å (110° apart) and 1 Cd at 2.57 Å. The shortest Cd–Ga distance is 3.81 Å and Ga–Ga 3.81 Å.", "Formation energy: −0.718 eV per atom, from hcp Cd (space group P6_3/mmc), α-Ga (space group Cmce) and orthorhombic S₈ (space group Fddd).", "Magnetism: no moments survive from a start with parallel spins.", "Band gap (rVV10): 1.87 eV, direct, at Γ."]}, "run_times": {"this_calculation": ["VASP, rVV10 single point, 2 runs (7 atoms): 21 s (32 k-points, spin-polarised, light settings) and 42 s (128 k-points) on 16 vCPUs (AMD EPYC).", "The learned potential PET-OMat, finite-difference Hessian to precondition DFT's relaxation (7 atoms): 9 s on 4 vCPUs (Intel Xeon).", "VASP, rVV10 relaxation (7 atoms, 32 k-points, 3 steps): 55 s on 16 vCPUs (AMD EPYC).", "VASP, rVV10 single point with band energies (7 atoms, 4×4×4 k-mesh, bands at 98 k-points): 58 s on 16 vCPUs (Intel Xeon).", "Together these used 48 vCPU-minutes."]}}